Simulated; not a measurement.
{"formula": "Sc2FePtC", "space_group": "P4/mmm", "property": "magnetocrystalline anisotropy and orbital moments", "method": {"name": "r²SCAN with spin–orbit coupling, in the projected form, by second variation, summed by tetrahedra", "program": "dft", "known_error": "On 20 ferromagnetic metals in our tests, given their measured structures and orders, it had the measured easy direction for 16 and the anisotropy constant within a factor of two for 10, but another order can reverse its sign. r²SCAN has no unique form for spins that can tilt. On 60 random magnets with small cells, in the DFT code but with smearing, older PAW data and coarser k-meshes, the spin–orbit part in its multicollinear form, which we trust less, differed from the projected form's by a median of 21%, and had the other sign for 6. In the projected form, second variation came within 10% of self-consistent runs for 56 of the 58 of those that had both."}, "notes": ["In the calculated order, spins are opposed in all of the Fe–Fe pairs at 3.64 Å and in none at 4.54 Å. The real crystal's pattern can be another.", "With so heavy an element, second variation can be a third off a self-consistent result.", "The anisotropy is for 0 K, and includes the dipolar energy. We haven't tested the orbital moments against measurements.", "The remaining notes are on the crystal's structure and ground state.", "r²SCAN puts the magnetic metals Cr, Fe and Co too low in energy beside many of their compounds, so one that has been made can seem unstable, most of all where that element is among its competing phases.", "r²SCAN can give a metal moments that are too large, or that the real one lacks, and can choose the wrong order."], "values": {"anisotropy_constant_MJ_per_m3": -6.7, "anisotropy_energy_meV_per_magnetic_atom": -3.1, "easy_plane_at_right_angles_to": "c", "direction_is_clear_of_the_k_point_error": true, "orbital_moments_μB": {"spins along c": {"Fe": 0.018, "Pt": 0.037}, "spins along a": {"Fe": 0.011, "Pt": 0.022}}}, "structure": {"cell": {"a": 4.542, "c": 3.643}, "sites": [["Sc", "2e", 0, 0.5, 0.5], ["Fe", "1a", 0, 0, 0], ["Pt", "1c", 0.5, 0.5, 0], ["C", "1b", 0, 0, 0.5]], "relaxed_in": "r²SCAN", "starting_structure": "a calculated one from the Alexandria database"}, "ground_state": {"method": "r²SCAN", "program": "dft", "energy_above_hull_meV_per_atom": 55, "magnetic_order": "antiferromagnetic"}, "notes_on_the_results": {"notes": ["Spin–orbit coupling is added to the collinear state by second variation. In r²SCAN the spin moments within atomic spheres are Fe ±1.91, Pt ±0.06 μB.", "The spins lie in the plane at right angles to c. Along c they cost 3.14 meV per magnetic atom more, so K = −6.70 MJ/m³, to within about 0.31 from the k-points and how they are summed.", "In meV per magnetic atom, the energy along a less that along c is made of −2.84 from spin–orbit coupling in second variation with smearing, −0.29 from removing the smearing and −0.02 from the dipolar fields between the atoms (without a sample's shape). Half the change in each element's spin–orbit energy is Sc +0.01, Fe −0.15, Pt −2.26, C +0.00. That splits what two elements cause together equally between them, and would add up to the first part if second order were exact.", "Orbital moments are means over a site's atoms, projected on orthogonalised (Löwdin) atomic orbitals, in second variation, and positive where parallel to the atom's spin.", "The dipolar part is summed over the spin density of the run without spin–orbit coupling. It leaves out each atom's field on itself, taking an atom to be all the points that lie nearest to it. With touching spheres as the atoms, it would be −0.03 meV per magnetic atom, in place of −0.02.", "In its projected form, r²SCAN sees the spin density only along the direction that is being tested, so a tilt of the spins away from that direction has no exchange field.", "The finest k-mesh has 6,912 points. The directions' energies are summed on it by tetrahedra, which have no smearing but converge more slowly with the k-mesh. The density, the spin and orbital moments and the elements' shares have a Gaussian smearing of 0.1 eV. The PAW data and the cutoff, of 627 eV, are the defaults of the DFT code."]}, "run_times": {"this_property": ["r²SCAN single point (10 atoms, 256 k-points, spin-polarised): 21 s on 4 vCPUs (Intel Xeon).", "NumPy and SciPy, dipolar sum over the spin density: 5 s on 4 vCPUs (Intel Xeon).", "r²SCAN single point with force-theorem magnetic anisotropy, continued from the converged state, 2 runs (10 atoms, 256 k-points, spin-polarised): 3.5 min (2,048-point k-mesh for the non-self-consistent bands) and 9.9 min (6,912-point k-mesh for the non-self-consistent bands) on 4 vCPUs (Intel Xeon).", "Together these used 55 vCPU-minutes."]}}